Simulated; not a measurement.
{"step": "Ir(MeCp)(cod)* + O* → Ir(cod)* + cyclo[C(CH3)(O)CHCHCHCH]*", "covered_by": "O*, 8 in the cell, or 5.0 a nm²", "abbreviations": {"MeCp": "methylcyclopentadienyl, C6H7", "cod": "1,5-cyclooctadiene, C8H12"}, "face": "Ir(111)", "about": "Part of a network of reactions for the thermal atomic layer deposition of Ir on itself. The slab was cut from the crystal at rev-vdW-DF2's lattice (a = 3.859 Å), and is 11.1 Å thick, with its lowest 67% of atoms held. In rev-vdW-DF2's tests of this slab with Cl, CO and an adatom, a finer k-mesh than the energies' moved an energy of adsorption by up to 0.02 eV (1.0%), a wider cell (where the site was the same) by 0.05 eV (2.3%), and more held layers by 0.06 eV (2.9%), where the percentages are of those energies' mean size.", "method": "Plane-wave PAW DFT in our DFT code. rev-vdW-DF2 made the structures and vibrations, from starts that learned potentials proposed, and r²SCAN+rVV10, optB88-vdW and RPBE are single points on those structures. optB88-vdW is close kin to rev-vdW-DF2, so their agreement shows little. RPBE has no dispersion, so it binds large fragments too weakly, to the slab and to each other. A star marks what is adsorbed. Energies are electronic, with no zero-point energy unless they say so. PET-MAD ran with D3 dispersion. The slab is Ir150, with its lowest 100 atoms held, in a cell of 1.61 nm² by 32.5 Å, with a dipole correction. Its k-mesh is 2×2 shifted for structures and 3×3 shifted for energies, which are extrapolated from a Gaussian smearing of 0.2 eV. Each energy had a search for lower electronic states. rev-vdW-DF2's also tested for a magnet, and the other methods have spin only where it found one. In a bond or a structure the slab's atoms are marked (s) and the layer's (l), and z is from the slab's highest atom under the layer alone. Atoms count as bonded within 1.22 times the sum of their covalent radii plus 0.1 Å, and hollows of different stacking aren't told apart. Wavenumbers are with the slab held still, so by the reduced mass the stretch of a bond to one of its atoms is too low, by up to about half where that atom is much the lighter. The layer is held still too, so the stretch of a heavy atom's bond to one of its light atoms can be several times too low. The layer's copies are spectators, and whatever the equation names is added to them. Every structure has that same count, which stay whole on the slab but are arranged anew, and its energy is taken against the layer alone, as its own search arranged it, which needn't be the lowest way. What is added can squeeze the spectators into the rest of a small cell, which can cost more than on a wide face at this coverage. Only a metal atom that is added, bare or in a complex, may bond to spectators, and not if one of its ligands is their like. Any other bond to one counts as another species, and so as another step. Whether such a layer would form, or last at a process's temperature, isn't tested here. Each reactant and product is at its lowest found, in a cell of its own with the whole layer. But Ir(MeCp)(cod)* was sought by landing the free molecule, so a lower form may lie behind a barrier. A path may pass through such a form, and the values still count from the given one.", "the_layer_alone_in_rev-vdW-DF2": {"copies_by_their_bonds": {"O to 3 Ir": 8}}, "search": "The learned potential PET-MAD began 64 scans, and refined the lowest. DFT tried 3 of its lowest paths, and a lower one may exist. Moves between sites, of the spectators too, are taken to be faster than the step.", "known_errors": ["Against 15 barriers of small molecules on Ru, Rh, Ir and NiAl, derived from measurements (three are those of functionals that match molecular beams, one of them RPBE), the mean absolute error was 0.41 eV (46% of the mean size) in rev-vdW-DF2, 0.50 (55%) in r²SCAN+rVV10, 0.35 (39%) in optB88-vdW and 0.16 (18%) in RPBE. On average rev-vdW-DF2 put the 7 from the gas 0.56 eV (77%) too low, the 5 splittings on the surface 0.29 eV (31%) too low and the 3 recombinations 0.28 eV (22%) too high. In rev-vdW-DF2, 29 differences between them of over 0.2 eV (0.87 on average) were 58% off, and 86% had the right sign. So rev-vdW-DF2 missed our pass mark (0.2 eV and 25%, with differences under 50% off and 85% right in sign). RPBE met it. Trends between faces are barely tested. No measured case had a halogen, a precursor or a large ligand, or was on Mo or a silicide.", "In all 26 whole reactions that were checked against tabulated enthalpies (of metal halides, carbonyls and RuO₄), all four methods put the way from the gaseous precursor to the film too far uphill, by a mean 1.6 to 1.9 eV a molecule (47% to 57% of the mean size). Their spread doesn't show this error, and how it's shared among the steps is unknown.", "That check is of clean faces. Among spectators only two values were checked, water's binding among O on Ru and CO's barrier to burning among O on Rh (with 0.44 of a layer, against the measured 0.5), and the mean absolute error was 0.18 eV (20% of the mean size) in rev-vdW-DF2, 0.33 (37%) in r²SCAN+rVV10, 0.18 (21%) in optB88-vdW and 0.27 (30%) in RPBE. These are too few for a pass.", "A lower arrangement may exist. A fragment that is no step's reactant has seldom had such a start.", "Of 161 random states and tops on covered faces, a search twice as long from another seed found one lower by over 0.1 eV for 29 (18%), by 1.12 eV at most, and only a higher one for 25. It found one for 1 of the 2 that had none.", "In 14 random cases with no spin in the narrower cells, VASP's r²SCAN+rVV10 gave the saddles' heights over their two ends within 0.008 eV of this program's on average (1.0% of their mean size), and 0.04 eV at worst."], "outcome": "On the lowest proposed path DFT couldn't converge this step's saddle, so the barrier is only an estimate, which may be too high or too low. The top is no stationary point: DFT relaxed it with its reacting coordinates held where PET-MAD's path was highest, and with springs on any other bond within the adsorbate that was about to part. Its distances from the slab were held too, as a first relaxation slid away from that point or was otherwise unsound. ", "in_rev-vdW-DF2": {"apart": {"Ir(MeCp)(cod)*": "C to 1 Ir", "O*": "O to 3 Ir"}, "at_the_top": {"bonds_to_the_slab_Å": {"H28–Ir(s)": [1.9], "O35–Ir(s)": [2.01, 2.04, 2.13]}, "own_bonds_Å": {"C2–C6": 1.5, "Ir1–C7": 2.27, "C6–C7": 1.42, "Ir1–C9": 2.16, "C7–C9": 1.46, "C9–C11": 1.43, "C6–C13": 1.43, "C11–C13": 1.41, "Ir1–C15": 2.1, "Ir1–C17": 2.08, "C15–C17": 1.45, "C17–C19": 1.53, "C19–C22": 1.55, "Ir1–C25": 2.13, "C22–C25": 1.51, "Ir1–C27": 2.12, "C25–C27": 1.42, "C27–H28": 1.15, "C27–C29": 1.51, "C15–C32": 1.51, "C29–C32": 1.54}, "bader_charge_e": -0.21, "bader_charges_e": {"Ir1": 0.55, "C2": 0.04, "C6": -0.01, "C7": -0.12, "C9": -0.14, "C11": -0.06, "C13": -0.06, "C15": -0.05, "C17": -0.05, "C19": 0.05, "C22": 0.06, "C25": -0.07, "C27": -0.16, "C29": 0.04, "C32": 0.05, "O35": -0.77}, "work_function_eV": {"the_layer_alone": 6.11, "with_it": 4.63}, "wavenumbers_cm-1": "59i 18 33 39 56 76 87 99 121 133 154 170 176 191 261 274 281 287 335 341 345 360 378 415 479 483 512 536 577 582 602 620 674 686 725 775 787 794 807 820 830 834 856 862 868 886 904 913 928 954 956 983 993 1001 1009 1037 1042 1045 1052 1072 1137 1155 1173 1196 1197 1207 1218 1240 1271 1284 1297 1308 1313 1335 1346 1353 1385 1387 1406 1413 1421 1422 1431 1436 1456 1459 2394 2874 2912 2924 2925 2961 2971 2983 2987 2989 2998 3004 3007 3019 3067 3091 3097 3102 3130", "to_the_nearest_spectators_Å": ["H3–O(l) 2.21", "H26–O(l) 2.52", "H33–O(l) 2.66"]}}, "notes": ["Some of the clean face's values are from a cell of another width.", "The clean face's top is no saddle.", "The two faces' tops are bound in unlike ways, so their difference includes a change of path."], "run_times": ["a search for a fragment's layers with the learned potential PET-MAD (179 atoms): 2,130 s on 16 vCPUs (AMD EPYC).", "anneals by molecular dynamics, and relaxations with a learned potential, and not DFT (158 atoms): 141 s on one shared H100.", "relaxations with a learned potential, and not DFT (158 atoms): 1 s on one shared H100.", "rev-vdW-DF2 relaxation of a slab in our DFT code, 4 runs (158 atoms): 162 to 243 s each on 16 vCPUs (AMD EPYC).", "a run of our DFT code that needed more memory, 3 runs (158 to 193 atoms): 204 to 1,254 s each on 16 vCPUs (AMD EPYC, Intel Xeon).", "rev-vdW-DF2 single point on a slab in our DFT code, with a search for lower electronic states, 2 runs (158 atoms): 683 to 793 s each on 32 vCPUs (AMD EPYC).", "a search for a fragment's poses with the learned potential PET-MAD (184 atoms): 1,918 s on 16 vCPUs (AMD EPYC).", "a search for a step's saddles with the learned potential PET-MAD, 2 runs (185 to 193 atoms): 11,349 to 11,469 s each on 16 vCPUs (AMD EPYC, Intel Xeon).", "a search for a fragment's poses among spectators with the learned potential PET-MAD (192 atoms): 1,079 s on 16 vCPUs (Intel Xeon).", "rev-vdW-DF2 search for a saddle and its ends in our DFT code, with the learned potential PET-MAD choosing the steps (193 atoms): 20,292 s on 16 vCPUs (AMD EPYC).", "r²SCAN+rVV10 single point on a slab in our DFT code, with a search for lower electronic states, 2 runs (158 to 193 atoms): 733 to 2,177 s each on 16 vCPUs (AMD EPYC, Intel Xeon).", "optB88-vdW single point on a slab in our DFT code, with a search for lower electronic states, 2 runs (158 to 193 atoms): 217 to 743 s each on 16 vCPUs (AMD EPYC, Intel Xeon).", "RPBE single point on a slab in our DFT code, with a search for lower electronic states, 2 runs (158 to 193 atoms): 166 to 338 s each on 16 vCPUs (AMD EPYC, Intel Xeon).", "rev-vdW-DF2 single point on a slab in our DFT code, with a search for lower electronic states (158 atoms): 92 s on 16 vCPUs (AMD EPYC).", "rev-vdW-DF2 relaxation of a held top in our DFT code, with the learned potential PET-MAD choosing the steps (193 atoms): 963 s on 16 vCPUs (Intel Xeon).", "a run of our DFT code that needed more memory (193 atoms): 2,608 s on 32 vCPUs (Intel Xeon).", "rev-vdW-DF2 single point on a slab in our DFT code, with a search for lower electronic states (193 atoms): 724 s on 60 vCPUs (AMD EPYC).", "rev-vdW-DF2 force constants of an adsorbate by finite differences in our DFT code, 6 runs (193 atoms): 2,289 to 5,492 s each on 16 vCPUs (AMD EPYC, Intel Xeon)."]}